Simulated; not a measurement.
{"formula": "Ti2Co3", "space_group": "I4/mmm", "property": "Bader charges", "method": {"name": "r²SCAN, with Bader's analysis of the density", "program": "our DFT code", "known_error": "In our tests on over 100 crystals, our DFT code's and VASP's mean charges of an element differed by 0.01 e in the median, and by about 0.3 e at most, in perchlorates, where our DFT code's match a calculation with all the electrons."}, "notes": ["Sites are numbered by element in the order of the structure's list, and are given only where an element's atoms differ by 0.05 e or more.", "A Bader charge is not an oxidation state: in a salt it's usually smaller, and in an alloy it also counts how the atoms share the space.", "Our own script averages the atoms' charges, and gives any maximum of the density on a bond between two like atoms of a non-metal or metalloid to those atoms.", "Electrons between the atoms, as in an electride, count as an atom's unless the density has a maximum there.", "The remaining notes are on the crystal's structure and ground state.", "r²SCAN puts the magnetic metals Cr, Fe and Co too low in energy beside many of their compounds, so one that has been made can seem unstable, most of all where that element is among its competing phases.", "r²SCAN can give a metal moments that are too large, or that the real one lacks, and can choose the wrong order."], "structure": {"cell": {"a": 2.984, "c": 14.466}, "sites": [["Ti", "4e", 0, 0, 0.3963], ["Co", "2a", 0, 0, 0], ["Co", "4e", 0, 0, 0.2024]], "relaxed_in": "r²SCAN", "starting_structure": "a calculated one from the Open Quantum Materials Database"}, "values": {"mean_charges_e": {"Ti": 1.33, "Co": -0.89}, "charges_of_unlike_sites_e": {"Co1": -1.28, "Co2": -0.7}, "mean_basin_volumes_Å3": {"Ti": 9.7, "Co": 15.0}}, "ground_state": {"method": "r²SCAN", "program": "our DFT code", "energy_above_hull_meV_per_atom": 14, "magnetic_order": "ferromagnetic"}, "notes_on_the_results": {"notes": ["The remaining notes are on the crystal's structure and ground state.", "The crystal's relaxation began in space group Cmcm with 10 atoms in the primitive cell, and ended within 0.03 Å of the higher symmetry of space group I4/mmm."]}, "run_times": {"this_property": ["Our DFT code, r²SCAN single point with Bader charges (10 atoms, 720 k-points, spin-polarised): 43 s on 16 vCPUs (AMD EPYC)."]}}